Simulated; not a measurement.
{"formula": "CaCu3Ir4O12", "space_group": "Im-3", "property": "vacancy", "of": {"defect": "O vacancy", "charge": 0}, "method": {"name": "r²SCAN supercell, relaxed in a fixed cell", "program": "dft", "known_error": "In 25 pure metals the vacancy's energy was 0.3 eV from the measured one on average and up to 1.1 eV off, and O's in twelve oxides 0.8 eV and up to 1.9; no alloy or metallic compound was checked, and of magnetic compounds only two oxides, whose O vacancies were 0.3 and 0.9 eV too high."}, "notes": ["It is in a ferrimagnetic supercell of 80 atoms that repeats every 10.5 Å.", "In the compound the chemical potential of O is at most its element's, and wherever it is lower, the vacancy costs less by as much.", "The values leave out spin–orbit coupling.", "The remaining notes are on the crystal's structure and ground state.", "r²SCAN binds monovalent Cu in oxides too weakly against divalent Cu and the metal, by about 0.1 eV for each Cu atom in our test against measurement. So it makes Cu₂O unstable against CuO and Cu, though the real one is stable.", "Without a U, r²SCAN can turn an insulating oxide or halide with moments into a metal.", "The magnetic orders were compared without spin–orbit coupling, which is strong on Ir, and can change which is lowest.", "r²SCAN can give a metal moments that are too large, or that the real one lacks, and can choose the wrong order."], "caution": "The crystal's structure or ground state is in some doubt; see the notes after the results.", "structure": {"cell": {"a": 7.458}, "sites": [["Ca", "2a", 0, 0, 0], ["Cu", "6b", 0, 0.5, 0.5], ["Ir", "8c", 0.25, 0.25, 0.25], ["O", "24g", 0, 0.1701, 0.3072]], "relaxed_in": "r²SCAN", "starting_structure": "a calculated one from the Materials Project"}, "values": {"formation_energy_with_its_atom_put_in_its_element_eV": 3.24, "the_same_with_no_atom_moved_eV": 3.65, "element_as": "O₂ molecules", "change_of_net_moment_muB": 0.0}, "ground_state": {"method": "r²SCAN", "program": "dft", "energy_above_hull_meV_per_atom": 61, "magnetic_order": "ferrimagnetic", "kind_of_order_is_decided_in_this_method": false}, "notes_on_the_results": {"notes": ["Relaxing moves the nearest atoms: 1 Cu by 0.27 Å inwards; 2 Ir by 0.15 Å inwards.", "A learned potential (PET-OMat) gave DFT its first guess, and found no other low minimum by pushing the atoms around this vacancy.", "The remaining notes are on the crystal's structure and ground state.", "The magnetic order is undecided, since the lowest states are too close to rank with confidence.", "Spin–orbit coupling takes the ground state's density of states at the Fermi level from 0.34 to 0.48 per eV per atom."]}, "run_times": {"this_property": ["The learned potential PET-OMat, relaxations of a supercell with a vacancy (79 atoms, 1 defect position): 43 s on 16 vCPUs (AMD EPYC).", "r²SCAN relaxation in a fixed cell, 2 runs (3×3×3 k-mesh, spin-polarised, 5 steps): 2.6 min (79 atoms) and 2.7 min (80 atoms) on 16 vCPUs (AMD EPYC).", "r²SCAN single point, 3 runs (spin-polarised): from 18 s (20 atoms, 864 k-points) to 10 min (79 atoms, 6×6×6 k-mesh) on 16 vCPUs (AMD EPYC), summing to 12 min.", "r²SCAN single point (20 atoms, 108 k-points, spin-polarised): 16 s on 4 vCPUs (AMD EPYC).", "Together these used 4.8 vCPU-hours.", "Its runs, timed or not, include those on the perfect crystal, but not any shared ones behind its element's energy."]}}